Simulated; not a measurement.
{"formula": "ScNiRhSn", "space_group": "F-43m", "property": "orbital make-up of the electronic states", "method": {"name": "r²SCAN, with Löwdin's projections of the states", "program": "our DFT code", "known_error": "In our tests on 61 crystals, our DFT code and VASP agreed within 0.05 eV on a centre and 1 point on a share nine times in ten, but another choice of orbitals often changes a share by 10 to 60% of itself, and typically moves a centre by 0.1 eV, or by 0.3 for an early metal's d and 0.7 for a metal's p."}, "notes": ["Our DFT code projects the states on free atoms' orbitals, made orthogonal by Löwdin's method, and our own script averages over energy, so counts and shares are approximate.", "A shell's centre is the mean energy of the middle 80% of its filled states, over all its element's atoms, and its marks are the means around their 10% and 90% points. Its count includes its share of the bonds, so a formally empty shell has one too.", "Energies are from the Fermi level, and states are counted down to −12 eV, or −17 for Sc 3d, Sn 5s and Sn 5p. A shell may have gaps between its marks, so its centre is a mean and needn't be a level. Weight in a distant band can pull a mark far out, and the centre too.", "Densities of states are of both spins, and are converged to about 5%, except beside narrow peaks and in dips. Those at the Fermi level are averaged over about 0.1 eV, so beside a steep edge they take in its tail.", "The rest of the states lies in shells that aren't named, such as most elements' outer s, or in no orbital, as between the atoms. Most metals' empty p shells aren't projected on, so their neighbours' counts and shares take in part of that weight.", "The d shell of Sc is wide enough to take in part of the neighbours' states, so its weight in the filled states and at the Fermi level can be too high.", "These states are calculated without spin–orbit coupling, which would split Sn 5p."], "caution": "The crystal's structure or ground state is in some doubt; see the notes after the results.", "structure": {"cell": {"a": 6.326}, "sites": [["Sc", "4a", 0, 0, 0], ["Ni", "4c", 0.25, 0.25, 0.25], ["Rh", "4d", 0.75, 0.75, 0.75], ["Sn", "4b", 0.5, 0.5, 0.5]], "relaxed_in": "r²SCAN", "starting_structure": "a calculated one from the Open Quantum Materials Database"}, "values": {"filled_shells": {"Sc 3d": {"electrons_per_atom": 1.9, "centre_eV": -2.62, "lower_mark_eV": -5.8, "upper_mark_eV": -0.5}, "Ni 3d": {"electrons_per_atom": 8.9, "centre_eV": -2.02, "lower_mark_eV": -3.3, "upper_mark_eV": -1.0}, "Rh 4d": {"electrons_per_atom": 8.5, "centre_eV": -2.78, "lower_mark_eV": -4.5, "upper_mark_eV": -1.2}, "Sn 5s": {"electrons_per_atom": 1.3, "centre_eV": -8.67, "lower_mark_eV": -9.7, "upper_mark_eV": -4.6}, "Sn 5p": {"electrons_per_atom": 3.1, "centre_eV": -3.85, "lower_mark_eV": -5.7, "upper_mark_eV": -0.9}}, "states_at_the_fermi_level_per_eV_per_atom": 0.49, "mean_states_per_eV_per_atom_in_ranges_from_the_fermi_level": {"−1.5 to 0 eV": 0.59, "−0.3 to 0 eV": 0.59, "0 to 0.3 eV": 0.55, "0 to 1.5 eV": 0.43}, "shares_at_the_fermi_level_percent": {"Ni 3d": 30, "Rh 4d": 28, "Sc 3d": 17, "Sn 5p": 15, "Sn 5s": 1, "the rest": 8}, "states_at_the_fermi_level_per_eV_per_atom_of_its_element": {"Sc 3d": 0.34, "Ni 3d": 0.59, "Rh 4d": 0.54, "Sn 5s": 0.028, "Sn 5p": 0.3}}, "ground_state": {"method": "r²SCAN", "program": "our DFT code", "energy_above_hull_meV_per_atom": 52, "magnetic_order": "antiferromagnetic"}, "notes_on_the_results": {"notes": ["Within 1.5 eV of the Fermi level the density of states, per eV and atom and averaged over about 0.1 eV, is highest (1.66) at the lower end of that range. Within 1.5 eV of the Fermi level it is lowest (0.14) at −0.85 eV.", "The remaining notes are on the crystal's structure and ground state.", "Only some starts reach its moments, and DFT often gives such a metal moments that the real one lacks, so this one's may not be real."]}, "run_times": {"this_property": ["Our DFT code, r²SCAN single point with density of states (8 atoms, 9×9×9 k-mesh, 17×17×17 k-mesh for the density of states, spin-polarised): 60 s on 16 vCPUs (AMD EPYC)."]}}